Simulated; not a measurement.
{"formula": "K3AuO", "space_group": "Pm-3m", "property": "relaxed structure and formation energy", "method": {"name": "r²SCAN+rVV10", "program": "our DFT code", "known_error": "On compounds with a large volume per atom in our tests, it missed measured formation enthalpies by 0.06 eV per atom and volumes by 1.7% on average. Its competing phases and elements may have used one too. Put on one zero, their energies agreed within 0.13 meV per atom in nine of ten, but about one magnetic run in fifty ended in another state."}, "notes": ["A learned potential took the relaxation's first steps, and DFT finished it. No distortion of lower symmetry was looked for, except any that an order of spins or orbitals brings, so the crystal may be unstable against one.", "The values with spin–orbit coupling rest on a further run, with no atom moved. All the others leave it out. In our tests on six compounds, our DFT code and VASP differed by 0.01 eV per atom on average in the coupling's effect on the formation energy.", "The hull is built from a list of measured and predicted phases of these elements, in the same method. Most of those were relaxed by a learned potential and then loosely by DFT, which in a few left the potential's cell as it was.", "In our tests the cohesive energies of 22 transition metals missed by 0.4 eV per atom on average, and a compound carries its elements' errors in proportion.", "The formation energy is relative to bcc K, fcc Au and O₂ molecules."], "caution": "Some of these results are doubtful; see the notes after them.", "values": {"formation_energy_eV_per_atom": -0.806, "energy_above_hull_meV_per_atom": 31, "cohesive_energy_eV_per_atom": 2.69, "band_gap_eV": 0.64, "gap_is_direct": false, "least_direct_gap_eV": 0.71, "density_g_per_cm3": 3.95, "volume_Å3_per_atom": 27.76, "magnetic_order": "none", "formation_energy_with_spin_orbit_eV_per_atom": -0.779, "band_gap_with_spin_orbit_eV": 0.58, "least_direct_gap_with_spin_orbit_eV": 0.64, "dimensions_of_bonding": 3, "is_polar": false, "nearest_neighbours_Å": {"K–O": 2.59, "K–Au": 3.66}, "neighbours": {"K": "2 O at 2.59 Å (180° apart), 8 K at 3.66 Å and 4 Au at 3.66 Å", "Au": "12 K at 3.66 Å [cuboctahedron]", "O": "6 K at 2.59 Å [OK₆ octahedron]"}, "lowest_mixture_of_other_formulas": [{"formula": "K2O", "space_group": "Fm-3m", "share_of_atoms": 0.6, "formation_energy_eV_per_atom": -1.214, "structure_is_from": "the Materials Project"}, {"formula": "K3Au2", "space_group": "C2/c", "share_of_atoms": 0.2, "formation_energy_eV_per_atom": -0.233, "structure_is_from": "our own calculations"}, {"formula": "K2Au3", "space_group": "Immm", "share_of_atoms": 0.2, "formation_energy_eV_per_atom": -0.31, "structure_is_from": "the Materials Project"}], "energy_above_that_mixture_meV_per_atom": 31}, "measured": ["Measured at an unlisted temperature: a = 5.240 Å (Feldmann and Jansen, Zeitschrift für anorganische und allgemeine Chemie, 1995; COD 1510209). The relaxed volume is 3.6% smaller.", "Measured: volume 28.78 Å³/atom (diffraction)."], "structure": {"cell": {"a": 5.177}, "sites": [["K", "3c", 0, 0.5, 0.5], ["Au", "1a", 0, 0, 0], ["O", "1b", 0.5, 0.5, 0.5]], "relaxed_in": "r²SCAN+rVV10", "before_relaxation": {"source": "a measured one from the Crystallography Open Database", "space_group": "Pm-3m", "cell": {"a": 5.24}, "sites": [["K", "3c", 0, 0.5, 0.5], ["Au", "1a", 0, 0, 0], ["O", "1b", 0.5, 0.5, 0.5]]}}, "notes_on_the_results": {"notes": ["With a gap as narrow as this crystal's, r²SCAN+rVV10 can put the wrong valley lowest, as it does in Ge.", "Learned potentials relaxed some other structures of this formula and put them higher, and DFT didn't calculate them, so one may still be lower. The nearest is in space group P6_3/mmc, and is estimated to lie about 45 meV per atom higher.", "The relaxed crystal is itself among the listed phases, one from the Materials Project, and the Materials Project or the COD lists a sample in its space group.", "No moments survive from a start with parallel spins.", "The band gap is indirect, from Γ to X. The least direct gap lies at X.", "In our tests on compounds of Rh, Ir, Pd, Pt or Au with oxygen or a halogen, so narrow a gap in r²SCAN+rVV10 was typically 45 to 65% narrower than HSE06's, which may itself be too wide."]}, "run_times": {"relaxation_and_ground_state": ["Our DFT code, r²SCAN+rVV10 single point, 3 runs (5 atoms): from 5 s (7×7×7 k-mesh) to 8 s (54 k-points, spin-polarised) on 4 vCPUs (AMD EPYC), summing to 19 s.", "Our DFT code, r²SCAN+rVV10 relaxation (5 atoms, 54 k-points, 5 steps): 8 s on 4 vCPUs (AMD EPYC).", "Our DFT code, r²SCAN+rVV10 single point with band energies, 2 runs (5 atoms, 256 k-points): 6 s (bands at 6 k-points) and 8 s (bands at 45 k-points) on 4 vCPUs (AMD EPYC).", "Our DFT code, r²SCAN+rVV10+SOC single point with band energies (5 atoms, 5×5×5 k-mesh, bands at 9 k-points): 9 s on 4 vCPUs (AMD EPYC).", "Together these used 3.3 vCPU-minutes."]}}